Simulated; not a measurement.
{"material": "A free film of α (corundum, R-3c) Ga2O3 with (10-10) faces, 10 layers of cations thick, at its crystal's own lattice, with 3 × (HF taken up) on each face of the cell", "series": ["A free film of α (corundum, R-3c) Ga2O3 with (10-10) faces, 10 layers of cations thick, at its crystal's own lattice, with both faces ended alike. What changes is the ending."], "method": "Plane-wave PAW DFT in VASP 6.6.1, with static nuclei and a 600 eV cutoff, on a neutral periodic film of Ga40O60F6H6 with 14 Å of vacuum and a dipole correction. It was cut from the crystal's r²SCAN+rVV10 structure (indexed on a cell of 4.991, 4.991 and 13.437 Å at 90.0°, 90.0° and 120.0°), with a face of 4.991 × 13.437 Å at 90.0°. Energies are on a 3×1 k-mesh that is shifted off Γ. There is no vibrational energy, substrate or electrode. The learned potential PET-MAD, with an electrostatic term of ours, relaxed 1399 arrangements of a face on 3 cuts of the crystal, with the inside held, and then 96 whole films. It also relaxed 3 starts made from the forms that like films take at another thickness or strain, in a smaller cell or in a like compound. This film comes from such a start. With steps from PET-MAD, r²SCAN+rVV10 relaxed 9 structures, and this is the lowest that keeps the phase. The others ended +0.10, +0.20, +0.23, +0.23, +0.32, +0.34, +0.34 and +0.37 eV from it. No larger cell was searched, and no other phase unless this film or a like one fell into it. Every atom was free, with no symmetry. The other functionals' values are single points on that structure and on its crystal's. By our own marks, a film keeps its phase if at most a twentieth of its middle layers' bonds break, as few are new, and as vectors they lie within 0.35 Å of the crystal's on average. A bond that moves by over 1.2 Å counts as broken.", "known_errors": ["We have no measured energy for this sort of ending.", "The crystals' ionisation energies in HSE06, one-shot or self-consistent, against 9 from photoemission on oxides and GaN: 7% off on average (our mark is 10%), and 3 are too large in size; the changes between them are 71% off (mark 50%), and 24 of 27 go the right way. This missed our marks.", "A search with twice the effort, from another seed, found a lower form, by over 0.02 J/m², in 3 of 34 films with an ending or moved ions that keep their phase. The largest gain was 0.09 J/m², or 8% of their mean surface energy.", "The records give the forms so found, but a film with no such start may have missed as much.", "With hydrogen on the faces, the levels depend on which of several nearly tied arrangements is lowest. In 33 of our first 94 watered films with several forms, those within 0.1 eV of each other differed by over 0.5 eV in the vacuum's step, and by up to 1.9 eV, or 30% of an ionisation energy.", "In PBEsol, Quantum ESPRESSO's energies for each area differ from VASP's by 1.1% on average, in 82 of our bare films.", "On average over the 11 of our bare Ga2O3 films that had both, one-shot HSE06 differs from self-consistent HSE06 by 0.3% in the energy for each area, +0.09 eV (+1.2%) in the ionisation energy and +0.02 eV (+0.5%) in the gap."], "thickness_at_the_crystal's_density_nm": 1.44, "r²SCAN+rVV10_phase": "Of the 144 bonds that its middle has as cut, it has broken 0, and it has made 0 new. As vectors they lie 0.04 Å from the crystal's. The coordination there is 5.7. So it keeps its phase.", "energies": {"about": "The film's energy over that of its crystal and the gases, for the area of its two faces, so it's their mean. The cell takes up 6 HF, as free molecules at 0 K.", "surface_energy_J_per_m2": {"r²SCAN+rVV10": 0.503, "r²SCAN": 0.316, "PBEsol": 0.299, "LDA": 0.318, "spread_as_percent_of_the_main_value": 41}, "the_compound's_usual_phase": "β (C2/m)", "the_film's_energy_over_that_phase's_crystal_and_the_gases_meV_per_cation": {"r²SCAN+rVV10": 104.0, "r²SCAN": 94.6, "PBEsol": 87.4, "LDA": 60.3}, "its_own_crystal's_part_of_that_meV_per_cation": {"r²SCAN+rVV10": -1.3, "r²SCAN": 28.6, "PBEsol": 24.7, "LDA": -6.1}, "coverage": "4.47 × (HF taken up) per nm²", "energy_of_the_change_from_the_bare_film_eV": {"for": "each (HF taken up)", "r²SCAN+rVV10": -2.131, "r²SCAN": -2.027, "PBEsol": -1.814, "LDA": -2.153, "methods_agree_on_the_sign": "yes"}}, "r²SCAN+rVV10_stress": {"about": "The film's stress beyond its crystal's, as the mean of its two faces. It's positive where a face would shrink, and x is along the cell's first axis.", "surface_stress_N_per_m": {"xx": 0.36, "yy": 1.08, "xy": 0.09}}, "levels_eV": {"the_top's_vacuum_over_the_bottom's": {"r²SCAN+rVV10": 0.0, "r²SCAN": 0.0, "PBEsol": 0.0, "LDA": 0.0}}, "r²SCAN+rVV10_structure": {"about": "Coordinations are Hoppe's effective ones, with their weighted bond lengths. An anion's charge is Bader's, with its hydrogens'. A face's anions are those down to 1.2 Å under its outer layer of cations.", "space_group_within_0.05_A": "P-1", "its_cut_leaves_two_like_faces": true, "the_crystal": {"coordination": 5.7, "bond_A": 1.984, "bader_charge_e": 1.97, "anions": ["6 O on 4 cations at 2.00 Å, -1.32 e"]}, "layers_of_cations_from_the_top": {"coordination": [4.7, 5.4, 5.5, 5.7, 5.7, 5.7, 5.7, 5.5, 5.4, 4.7], "bond_A": [1.92, 1.97, 1.973, 1.984, 1.984, 1.984, 1.984, 1.974, 1.97, 1.92], "bader_charge_e": [1.97, 1.97, 1.97, 1.97, 1.98, 1.98, 1.97, 1.97, 1.97, 1.97]}, "spacings_between_them_A": [1.433, 1.484, 1.422, 1.449, 1.429, 1.449, 1.422, 1.484, 1.434], "their_changes_from_the_crystal's_percent": [-0.5, 3.0, -1.3, 0.6, -0.8, 0.6, -1.3, 3.0, -0.5], "each_face's_anions_and_any_foreign_ones_inside": {"top": ["1 F on 1 cation at 1.81 Å, -0.75 e", "2 F on 2 cations at 1.97 Å, -0.76 e", "1 O on 2 cations at 1.83 Å, -1.23 e", "2 O on 3 cations at 1.91 Å, -1.27 e", "2 OH on 2 cations at 1.95 Å, -0.61 e", "1 OH on 3 cations at 2.07 Å, -0.62 e"], "bottom": ["1 F on 1 cation at 1.81 Å, -0.75 e", "2 F on 2 cations at 1.97 Å, -0.76 e", "1 O on 2 cations at 1.83 Å, -1.23 e", "2 O on 3 cations at 1.91 Å, -1.27 e", "2 OH on 2 cations at 1.95 Å, -0.61 e", "1 OH on 3 cations at 2.07 Å, -0.62 e"]}, "cell_A": [[4.991, 0.0, 0.0], [0.0, 13.437, 0.0], [0.0, 0.0, 30.5]], "fractional_positions": {"H": "0.1294 0.6389 0.7701; 0.7408 0.1349 0.7418; 0.6026 0.4135 0.7394; 0.8972 0.9201 0.2607; 0.7591 0.1987 0.2582; 0.3707 0.6947 0.2299", "F": "0.8810 0.2351 0.7602; 0.1499 0.4261 0.7538; 0.3924 0.5691 0.7113; 0.1074 0.7645 0.2887; 0.3499 0.9075 0.2462; 0.6188 0.0985 0.2398", "O": "0.9897 0.6436 0.7483; 0.1372 0.8884 0.7358; 0.6914 0.0783 0.7224; 0.7170 0.4147 0.7136; 0.3601 0.2540 0.7066; 0.6288 0.7557 0.7051; 0.1538 0.4182 0.6697; 0.1791 0.0696 0.6671; 0.8129 0.2480 0.6664; 0.1919 0.7469 0.6649; 0.8176 0.9215 0.6647; 0.8567 0.5831 0.6618; 0.3471 0.2483 0.6213; 0.7013 0.0878 0.6201; 0.6528 0.7473 0.6191; 0.3092 0.5835 0.6183; 0.6533 0.4152 0.6148; 0.3420 0.9142 0.6139; 0.1528 0.0837 0.5766; 0.8525 0.5817 0.5752; 0.1984 0.4165 0.5706; 0.7996 0.9186 0.5699; 0.8496 0.2504 0.5660; 0.1505 0.7502 0.5657; 0.6529 0.4163 0.5283; 0.3447 0.9178 0.5281; 0.3030 0.2498 0.5231; 0.6968 0.7506 0.5229; 0.6515 0.0840 0.5201; 0.3497 0.5834 0.5197; 0.1500 0.7503 0.4803; 0.8482 0.2497 0.4799; 0.8029 0.5831 0.4772; 0.1966 0.0839 0.4769; 0.1550 0.4159 0.4720; 0.8467 0.9174 0.4717; 0.3492 0.5834 0.4343; 0.6501 0.0833 0.4340; 0.7000 0.4151 0.4301; 0.3013 0.9172 0.4294; 0.6473 0.7519 0.4248; 0.3468 0.2499 0.4234; 0.1577 0.4194 0.3861; 0.8465 0.9184 0.3852; 0.1906 0.7501 0.3817; 0.8470 0.5863 0.3809; 0.7984 0.2459 0.3799; 0.1526 0.0853 0.3787; 0.6431 0.7504 0.3382; 0.6821 0.4121 0.3352; 0.3079 0.5867 0.3351; 0.6868 0.0856 0.3336; 0.3207 0.2640 0.3329; 0.3460 0.9154 0.3303; 0.8711 0.5779 0.2949; 0.1396 0.0796 0.2934; 0.7827 0.9189 0.2864; 0.8085 0.2553 0.2776; 0.3628 0.4451 0.2641; 0.5102 0.6900 0.2518", "Ga": "0.9878 0.7711 0.7170; 0.0179 0.3053 0.7146; 0.0224 0.5210 0.7120; 0.9822 0.9952 0.7092; 0.5066 0.1443 0.6727; 0.4977 0.3502 0.6653; 0.5137 0.6478 0.6647; 0.5055 0.8466 0.6621; 0.9986 0.1915 0.6183; 0.0026 0.4761 0.6182; 0.9986 0.9799 0.6170; 0.0051 0.6866 0.6166; 0.5048 0.0253 0.5727; 0.5018 0.5212 0.5713; 0.4988 0.3102 0.5709; 0.4977 0.8129 0.5690; 0.0000 0.1450 0.5240; 0.0013 0.6448 0.5235; 0.0007 0.3552 0.5232; 0.9979 0.8562 0.5230; 0.5018 0.4775 0.4770; 0.4989 0.9786 0.4768; 0.4984 0.6889 0.4765; 0.4996 0.1888 0.4760; 0.0020 0.5208 0.4311; 0.0008 0.0235 0.4291; 0.9979 0.8125 0.4287; 0.9949 0.3085 0.4274; 0.4947 0.6470 0.3834; 0.5011 0.3537 0.3830; 0.4971 0.8575 0.3818; 0.5010 0.1422 0.3817; 0.9942 0.4870 0.3380; 0.9861 0.6858 0.3353; 0.0020 0.9834 0.3347; 0.9931 0.1893 0.3273; 0.5177 0.3383 0.2908; 0.4774 0.8126 0.2880; 0.4818 0.0283 0.2854; 0.5121 0.5624 0.2830"}}, "run_times": ["a crystal's r²SCAN+rVV10 relaxation in VASP, with steps from PET-MAD, 2 runs (10 atoms): 616 to 629 s each on 16 vCPUs (AMD EPYC).", "a search of the faces with the learned potential PET-MAD, 10 runs (100 to 112 atoms): 331 to 1,281 s each on 16 vCPUs (AMD EPYC, Intel Xeon).", "a film's r²SCAN+rVV10 relaxation in VASP, with steps from PET-MAD, 14 runs (100 to 112 atoms): 1,564 to 3,674 s each on 32 vCPUs (AMD EPYC, Intel Xeon).", "relaxations with the learned potential PET-MAD, 7 runs (100 to 112 atoms): 40 to 85 s each on 8 vCPUs (AMD EPYC, Intel Xeon).", "a film's single points in VASP, in r²SCAN+rVV10, r²SCAN, PBEsol and the LDA, with Bader's charges by critic2, 2 runs (100 to 112 atoms): 2,784 to 3,829 s each on 32 vCPUs (AMD EPYC, Intel Xeon).", "a crystal's single points in VASP, in r²SCAN+rVV10, r²SCAN, PBEsol and the LDA, with Bader's charges by critic2 (10 atoms): 766 s on 8 vCPUs (Intel Xeon).", "a crystal's single points in VASP, in r²SCAN+rVV10, r²SCAN, PBEsol and the LDA, with Bader's charges by critic2, 2 runs (10 atoms): 281 to 400 s each on 16 vCPUs (AMD EPYC, Intel Xeon).", "an HSE06 single point in VASP, with no result as it stopped with an error: 6,637 s on 32 vCPUs (AMD EPYC).", "a film's one-shot HSE06 single point in VASP, after one in r²SCAN+rVV10 (100 atoms): 5,734 s on 32 vCPUs (AMD EPYC).", "a crystal's one-shot HSE06 single point in VASP, after one in r²SCAN+rVV10, 3 runs (10 atoms): 357 to 2,073 s each on 16 vCPUs (AMD EPYC, Intel Xeon).", "a molecule's r²SCAN+rVV10 relaxation in VASP, and its single points in the other functionals (2 atoms): 496 s on 16 vCPUs (AMD EPYC)."]}